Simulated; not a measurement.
{"formula": "C6H16Cl4MnN2", "space_group": "P2_1/m", "property": "band gap", "method": {"name": "HSE06, without phonons or spin–orbit coupling", "program": "dft"}, "notes": ["Whether the gap is direct is judged in the zone of the magnetic cell, which is twice as large as the crystal's primitive cell and folds its bands.", "Excitations within a partly filled d shell can absorb light far below this gap.", "The remaining notes are on the crystal's structure and ground state.", "r²SCAN+rVV10 can choose the wrong magnetic order, or give one to a crystal that really has none."], "values": {"band_gap_eV": 5.99, "gap_type": "indirect, but nearly direct", "least_direct_gap_eV": 6.0}, "structure": {"cell": {"a": 5.931, "b": 14.277, "c": 6.855, "beta": 90.11}, "sites": [["N", "4f", 0.0422, 0.081, 0.3762], ["H", "4f", 0.0317, 0.6339, 0.5425], ["H", "4f", 0.0017, 0.1596, 0.1183], ["H", "4f", 0.0487, 0.042, 0.7697], ["H", "4f", 0.2134, 0.07, 0.1093], ["H", "4f", 0.2657, 0.544, 0.7572], ["H", "4f", 0.2678, 0.1742, 0.2421], ["H", "4f", 0.3061, 0.5141, 0.3977], ["H", "4f", 0.3435, 0.0912, 0.5358], ["Mn", "2e", 0.5379, 0.25, 0.7397], ["C", "4f", 0.1319, 0.5092, 0.6754], ["C", "4f", 0.1376, 0.1251, 0.1972], ["C", "4f", 0.2249, 0.0364, 0.4946], ["Cl", "2e", 0.1369, 0.25, 0.7055], ["Cl", "2e", 0.6577, 0.25, 0.4077], ["Cl", "4f", 0.3796, 0.6095, 0.105]], "relaxed_in": "r²SCAN+rVV10", "starting_structure": "a measured one from the Crystallography Open Database"}, "ground_state": {"method": "r²SCAN+rVV10", "program": "dft", "energy_above_hull_meV_per_atom": 104, "band_gap_eV": 4.12, "magnetic_order": "antiferromagnetic"}, "notes_on_the_results": {"notes": ["The remaining notes are on the crystal's structure and ground state.", "Its volume ends 6% smaller than in the measured structure from which it began. The calculation leaves out thermal and zero-point expansion."], "on_the_method": {"known_error": "We have no test on such salts of divalent manganese, and in our tests on ten ionic halides without moments, to which it gave 4 to 6 eV, HSE06 was 1.1 to 2.6 eV narrower than the measured band gap."}}, "run_times": {"this_property": ["HSE06 single point with band energies (116 atoms, 4 k-points, bands at 8 k-points, spin-polarised): 3.2 min on 32 vCPUs (Intel Xeon)."]}}